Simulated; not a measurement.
{"formula": "Ba3Si2As4", "space_group": "C2/c", "property": "Bader charges", "method": {"name": "r²SCAN+rVV10, with Bader's analysis of the density", "program": "our DFT code", "known_error": "In our tests on over 100 crystals, our DFT code's and VASP's mean charges of an element differed by 0.01 e in the median, and by about 0.3 e at most, in perchlorates, where our DFT code's match a calculation with all the electrons."}, "notes": ["Sites are numbered by element in the order of the structure's list, and are given only where an element's atoms differ by 0.05 e or more.", "A Bader charge is not an oxidation state: in a salt it's usually smaller, and in an alloy it also counts how the atoms share the space.", "Our own script averages the atoms' charges, and gives any maximum of the density on a bond between two like atoms of a non-metal or metalloid to those atoms."], "caution": "The crystal's structure or ground state is in some doubt; see the notes after the results.", "values": {"mean_charges_e": {"Ba": 1.35, "Si": 0.85, "As": -1.44}, "charges_of_unlike_sites_e": {"As1": -1.54, "As2": -1.33}, "mean_basin_volumes_Å3": {"Ba": 29.1, "Si": 16.0, "As": 38.1}}, "structure": {"cell": {"a": 9.566, "b": 17.481, "c": 7.718, "beta": 122.58}, "sites": [["Ba", "4e", 0, 0.0565, 0.25], ["Ba", "4e", 0, 0.5659, 0.25], ["Ba", "4e", 0, 0.8097, 0.25], ["Si", "8f", 0.148, 0.3186, 0.3435], ["As", "8f", 0.2394, 0.4276, 0.2545], ["As", "8f", 0.2455, 0.198, 0.2945]], "relaxed_in": "r²SCAN+rVV10", "starting_structure": "a measured one from the Crystallography Open Database"}, "ground_state": {"method": "r²SCAN+rVV10", "program": "our DFT code", "energy_above_hull_meV_per_atom": 0, "magnetic_order": "none"}, "notes_on_the_results": {"notes": ["The remaining notes are on the crystal's structure and ground state.", "At its size, the gap in r²SCAN+rVV10 is typically 20 to 40% too narrow, by our tests, and can be under half the real one."]}, "run_times": {"this_property": ["Our DFT code, r²SCAN+rVV10 single point with Bader charges (18 atoms, 80 k-points): 21 s on 16 vCPUs (AMD EPYC)."]}}